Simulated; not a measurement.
{"formula": "InSb", "space_group": "F-43m", "property": "a dopant's or impurity's charge states, levels and formation energy", "of": {"defect": "interstitial C"}, "series": ["Guests between the atoms in InSb (F-43m)", "C between the atoms in different crystals"], "results": {"r²SCAN+rVV10": {"method": {"name": "r²SCAN+rVV10 supercell at one k-point, searched from several starting structures in PBEsol, corrected for its size, and set against HSE06's band edges, with the energies of the states that are stable or nearly so from a larger supercell of 128 atoms at four k-points", "program": "VASP 6.6.1 for the supercells and the alignment of the band edges, and our DFT code for the host's permittivities, gap in HSE06 and competing phases, with our own scripts for the search, the relaxations and the size correction", "known_error": "As it's run here, against 10 measured levels of interstitials (all in Si or Ge), this method was 0.08 eV off on average, or 7% of the gap (18% at worst), where guessing mid-gap is 27% off. Any that it didn't find in the gap (2) count as at its edge. That passed our mark. For impurities of all sorts it missed our pass mark in Ge, since it lacked over a fifth of the levels and it often mistook the change from one guest to another: 29 levels were 24% of the gap off on average, and mostly too high. The tests of the method as it's run here weren't blind: the calculation, and our rules for which values count, were refined after results on those cases had been seen, though nothing was fitted to them. Formation energies were checked only for 8 interstitial 3d metals in Si, and were 0.43 eV (16%) from measured ones on average, and mostly too low.", "formation_energies": "They are VASP's, all shifted by under 0.01 eV, which is our DFT code's difference from it on single points at a charge of +1, each with its own elements. That is because VASP's PAW files here are lighter."}, "values": {"host_band_gap_in_HSE06_eV": 0.36, "stable_charges": [1, 0], "transition_levels": [{"charges": "+1/0", "above_valence_band_eV": 0.3, "below_conduction_band_eV": 0.07}], "formation_energy_with_fermi_level_at_valence_band_top_eV": {"+2": 4.85, "+1": 4.49, "0": 4.79, "-1": 5.76}, "formation_energy_with_fermi_level_in_mid_gap_eV": 4.67, "growth_for_these_energies": {"favours_the_defect": "most", "chemical_potentials_from_elements_at_0_K_eV": {"C": 0.0}, "in_equilibrium_with": ["elemental C"]}, "unpaired_electrons": {"+1": 1, "0": 0}}, "bader_charges": {"method": "Bader's partition of r²SCAN+rVV10's density in our DFT code, on VASP's structures and spins, in units of e. They are usually much smaller than formal charges.", "by_the_cell's_charge": {"+1": {"guest": -1.21, "nearest_neighbours": [{"element": "In", "count": 1, "mean_charge": 0.7, "in_the_perfect_crystal": 0.53}, {"element": "Sb", "count": 2, "mean_charge": 0.12, "in_the_perfect_crystal": -0.53}]}, "0": {"guest": -1.31, "nearest_neighbours": [{"element": "In", "count": 2, "mean_charge": 0.7, "in_the_perfect_crystal": 0.53}, {"element": "Sb", "count": 2, "mean_charge": -0.01, "in_the_perfect_crystal": -0.53}]}}}, "second_code": {"method": "Our DFT code repeated the stable states in r²SCAN+rVV10 as single points on VASP's structures and spins, with its own PAW files and its own energies of the elements. It then searched each for a lower electronic state, with the spin free and the atoms held. The structures, the band edges, any change in a larger supercell and any hydrogen-like estimate are taken from the first calculation, so those aren't checked.", "levels_above_valence_band": {"(+1/0)": {"VASP_eV": 0.3, "dft_eV": 0.3, "difference_as_percent_of_the_gap": 1.7}}, "formation_energy_from_the_elements_in_mid_gap": {"VASP_eV": 4.67, "dft_eV": 4.67, "difference_as_percent": -0.1}, "search_by_charge": {"+1": "It found no state more than 0.05 eV lower.", "0": "It found no state more than 0.05 eV lower."}}}, "HSE06": {"method": {"name": "HSE06 supercell at one k-point, with the atoms relaxed from where r²SCAN+rVV10 left them after a search in PBEsol, and corrected for its size, with r²SCAN+rVV10's changes of energy in a larger supercell of 128 atoms at four k-points", "program": "Our DFT code, after the semilocal runs in VASP 6.6.1, with our own scripts for the search, the relaxations and the size correction", "known_error": "As it's run here, against 9 measured levels of interstitials (all in Si or Ge), this method was 0.13 eV off on average, or 12% of the gap (28% at worst), where guessing mid-gap is 26% off. Any that it didn't find in the gap (2) count as at its edge. That missed our pass mark, since it lacked over a fifth of the levels. It gave no value for 1 more. For impurities of all sorts it missed our pass mark in Ge, since it lacked over a fifth of the levels and it often mistook the change from one guest to another: 30 levels were 24% of the gap off on average, and mostly too high. The tests of the method as it's run here weren't blind: the calculation, and our rules for which values count, were refined after results on those cases had been seen, though nothing was fitted to them."}, "values": {"host_band_gap_eV": 0.36, "stable_charges": [1, 0], "transition_levels": [{"charges": "+1/0", "above_valence_band_eV": 0.36, "below_conduction_band_eV": 0.0}]}, "second_code": {"method": "For a random sample, VASP repeated this study in HSE06 with its own PAW files, from the same structures of r²SCAN's, which it relaxed. It shares the host's gap, the step from the supercell's k-point to the valence-band top, the permittivity and r²SCAN's changes in a larger supercell. It tried only the spins that r²SCAN had, and made no search for a lower state.", "differences": "The charges that come out stable in the supercell, before any doubt of them, are +1, 0 in our DFT code, but +1 in VASP.", "formation_energy_from_the_elements_in_mid_gap": {"dft_eV": 4.95, "VASP_eV": 4.93, "difference_as_percent": -0.4}}}, "DD-RSH-CAM": {"method": {"name": "DD-RSH-CAM supercell at one k-point, with the atoms relaxed from where r²SCAN+rVV10 left them after a search in PBEsol, and corrected for its size, with r²SCAN+rVV10's changes of energy in a larger supercell of 128 atoms at four k-points", "program": "Our DFT code, after the semilocal runs in VASP 6.6.1, with our own scripts for the search, the relaxations and the size correction", "known_error": "As it's run here, against 9 measured levels of interstitials (all in Si or Ge), this method was 0.23 eV off on average, or 20% of the gap (54% at worst), and mostly too high, where guessing mid-gap is 26% off. Any that it didn't find in the gap (2) count as at its edge. That missed our pass mark, since it lacked over a fifth of the levels. It gave no value for 1 more. For impurities of all sorts it missed our pass mark in Ge, since it lacked over a fifth of the levels and it often mistook the change from one guest to another: 30 levels were 23% of the gap off on average, and mostly too high. The tests of the method as it's run here weren't blind: the calculation, and our rules for which values count, were refined after results on those cases had been seen, though nothing was fitted to them."}, "values": {"host_band_gap_eV": 0.44, "stable_charges": [1, 0], "transition_levels": [{"charges": "+1/0", "above_valence_band_eV": 0.29, "below_conduction_band_eV": 0.15}]}, "second_code": {"method": "For a random sample, VASP repeated this study in DD-RSH-CAM with its own PAW files, from the same structures of r²SCAN's, with the atoms held. It shares the host's gap before the atoms relax, the step from the supercell's k-point to the valence-band top, the permittivity and r²SCAN's changes in a larger supercell. It tried only the spins that r²SCAN had, and made no search for a lower state.", "no_value": "Its levels aren't settled, since not every run finished soundly."}}}, "agreement": "The functionals r²SCAN+rVV10, HSE06 and DD-RSH-CAM agree that this defect can turn positive (a donor level), and that it is stable at a charge of +1 and 0. A level counts here however deep it is, and needn't dope the crystal. The one level that can be compared is (+1/0): r²SCAN+rVV10, HSE06 and DD-RSH-CAM put it 83%, 100% and 66% of the way up their gaps, and differ by 34% of the gap. These results aren't independent: the hybrids start from r²SCAN+rVV10's structures and spins, or from each other's, and try no other charge, and r²SCAN+rVV10 takes HSE06's band edges.", "formation_energy_from_the_elements_in_mid_gap": {"about": "The guest comes from its element at 0 K, and any atom that it replaces returns to its own, so no compound limits their chemical potentials. The Fermi level is in the middle of HSE06's gap, and each method has its own lowest charge there. The elements have r²SCAN's structures and magnetic orders in each method, but for weak moments and moves worth under 0.05 eV, and any change that r²SCAN found in a larger supercell is added in each. Unless it's noted otherwise, the r²SCAN and rev-vdW-DF2 values are VASP's, shifted by our DFT code's difference from it on single points in r²SCAN. The HSE06 value comes from the same code and supercells as its levels, with no dispersion forces. The rev-vdW-DF2 value comes from single points in VASP on r²SCAN's structures and spins, at each charge within 0.5 eV of the lowest in r²SCAN. HSE06's and rev-vdW-DF2's formation energies haven't been checked against measurements. The charge in mid-gap is +1 in r²SCAN+rVV10, +1 in HSE06, 0 in rev-vdW-DF2.", "r²SCAN+rVV10": {"program": "VASP, shifted towards our DFT code", "charge": 1, "energy_eV": 4.67}, "HSE06": {"program": "our DFT code", "charge": 1, "energy_eV": 4.95, "by_charge_with_fermi_level_at_valence_band_top_eV": {"+1": 4.77, "0": 5.13}}, "rev-vdW-DF2": {"program": "VASP, shifted towards our DFT code", "charge": 0, "energy_eV": 4.34}, "agreement": {"on_the_sign": "they agree", "spread_eV": 0.61, "spread_as_percent_of_the_mean_size": 13}}, "explaining_quantities": {"about": "These are for the first supercell, and the charges that came out stable, except those whose energy is only an estimate. Each functional relaxes from the last one's structure, and stops once it's predicted to gain under 8 meV more (16 in r²SCAN, after its first step), so distances may be a few hundredths of an Å off its own minimum, or still the last one's. One k-point can split bonds that should be equal, by as much as 6% for a soft centre in a narrow gap, and so a splitting of that size doesn't show a real distortion. A guest's move off its site may be false too. Orbitals are Kohn–Sham ones at the supercell's one k-point, which misses the band edges, and count from that functional's own valence-band top with no correction for the cell's charge, so they aren't transition levels. The nearest atoms needn't all be bonded.", "host_band_edges_on_r²SCAN+rVV10's_structure_with_the_mean_potentials_aligned": {"r²SCAN+rVV10": {"valence_band_top_eV": 0.0, "conduction_band_bottom_eV": 0.11}, "HSE06": {"valence_band_top_eV": -0.2, "conduction_band_bottom_eV": 0.16}}, "host_static_permittivity_in_HSE06_principal_values": [16.0, 16.0, 16.0], "r²SCAN+rVV10": {"moments_and_shares": "within VASP's atomic spheres", "by_charge": {"+1": {"nearest_atoms_Å": {"Sb": [2.1, 2.1], "In": [2.14, 3.9]}, "largest_move_of_a_host_atom_Å": 0.93, "the_cell's_moment_μB": 1, "moment_on_the_guest_μB": 0.39, "highest_filled_orbital": {"eV": -0.23, "percent_on_the_guest": 1}, "lowest_empty_orbital": {"eV": 0.71, "percent_on_the_guest": 4}}, "0": {"nearest_atoms_Å": {"Sb": [2.17, 2.23], "In": [2.2, 2.3]}, "largest_move_of_a_host_atom_Å": 1.61, "the_cell's_moment_μB": 0, "highest_filled_orbital": {"eV": -0.14, "percent_on_the_guest": 1}, "lowest_empty_orbital": {"eV": 0.79, "percent_on_the_guest": 8}}}}, "HSE06": {"moments_and_shares": "Hirshfeld's and Voronoi's, in our DFT code", "by_charge": {"+1": {"nearest_atoms_Å": {"Sb": [2.1, 2.1], "In": [2.13, 3.91]}, "largest_move_of_a_host_atom_Å": 0.93, "the_cell's_moment_μB": 1, "moment_on_the_guest_μB": 0.6, "highest_filled_orbital": {"eV": -0.29, "percent_on_the_guest": 0}, "lowest_empty_orbital": {"eV": 1.07, "percent_on_the_guest": 5}}, "0": {"nearest_atoms_Å": {"Sb": [2.17, 2.23], "In": [2.19, 2.29]}, "largest_move_of_a_host_atom_Å": 1.6, "the_cell's_moment_μB": 0, "highest_filled_orbital": {"eV": -0.19, "percent_on_the_guest": 1}, "lowest_empty_orbital": {"eV": 1.14, "percent_on_the_guest": 7}}}}, "DD-RSH-CAM": {"moments_and_shares": "Hirshfeld's and Voronoi's, in our DFT code", "by_charge": {"+1": {"no_atom_moved_in_this_functional": true, "nearest_atoms_Å": {"Sb": [2.1, 2.1], "In": [2.14, 3.9]}, "largest_move_of_a_host_atom_Å": 0.93, "the_cell's_moment_μB": 1, "moment_on_the_guest_μB": 0.62, "highest_filled_orbital": {"eV": -0.27, "percent_on_the_guest": 0}, "lowest_empty_orbital": {"eV": 1.05, "percent_on_the_guest": 5}}, "0": {"nearest_atoms_Å": {"Sb": [2.17, 2.23], "In": [2.19, 2.29]}, "largest_move_of_a_host_atom_Å": 1.59, "the_cell's_moment_μB": 0, "highest_filled_orbital": {"eV": -0.18, "percent_on_the_guest": 1}, "lowest_empty_orbital": {"eV": 1.13, "percent_on_the_guest": 7}}}}}, "structure": {"host": {"relaxed_in": "r²SCAN+rVV10", "relaxed_by": "our DFT code", "cell": {"a": 6.521}, "sites": [["In", "4a", 0, 0, 0], ["Sb", "4c", 0.25, 0.25, 0.25]], "starting_structure": "a measured one from the Crystallography Open Database"}, "defect_in_r²SCAN+rVV10": {"supercell_vectors_Å": [[9.781, 0.0, -9.781], [0.0, 9.781, -9.781], [9.781, 9.781, 0.0]], "the_16_nearest_atoms_from_the_guest_by_charge_Å": {"+1": [["Sb", 1.44, -0.77, -1.33], ["Sb", -1.32, -0.77, 1.44], ["In", 0.07, 2.14, 0.06], ["In", -3.22, -2.2, -0.08], ["In", -0.08, -2.19, -3.24], ["In", 0.24, -2.17, 3.34], ["In", 3.35, -2.16, 0.22], ["Sb", -1.72, 3.18, -1.74], ["Sb", 1.88, 3.11, 1.86], ["In", -2.97, 1.09, 3.1], ["In", 3.09, 1.09, -2.99], ["Sb", -1.64, -3.9, -1.65], ["In", -3.15, 1.21, -3.17], ["Sb", 1.79, -3.9, 1.77], ["In", 3.35, 1.2, 3.34], ["Sb", -4.79, -0.41, -1.56]], "0": [["Sb", -0.9, -0.77, 1.82], ["In", 2.09, 0.56, 0.39], ["Sb", -0.74, 1.9, -0.9], ["In", 0.33, -1.58, -1.63], ["Sb", 3.17, -1.22, -1.49], ["In", -2.58, -2.68, 0.6], ["In", -2.44, 0.69, -2.85], ["Sb", -0.72, -4.11, -0.95], ["Sb", -4.02, -0.95, -1.14], ["Sb", 2.73, 2.46, 2.25], ["In", 0.89, -2.34, 3.6], ["Sb", -0.6, -0.92, -4.25], ["In", -2.21, 0.91, 3.7], ["In", -2.16, 3.82, 0.68], ["In", 1.01, 3.71, -2.53], ["Sb", -4.05, 2.41, 2.2]]}}}, "notes": {"on all the methods": ["Charges from +4 to −4 were calculated, in a supercell of 54 atoms whose images lie 13.8 Å apart. There, at one mean-value k-point, away from Γ, VASP relaxed 121 defect structures with PBEsol, and then, with r²SCAN+rVV10, the best at each charge that the defect held. A relaxation stops, often at its first step in the second functional, once it is predicted to gain under 4 meV more in the first or 8 meV in the second (16 after its first step), and that gain is counted. One that runs out of steps may have up to 50 meV left. The size correction (after Kumagai and Oba) uses a static permittivity of 16.0, from our DFT code's perturbation theory with HSE06. That permittivity may not be converged. Of the structures in PBEsol, 48 began from random places, at charges of +2, +1, 0 and −1, and one of these came to no usable end. Where PBEsol left other forms near the best there, the lowest few were relaxed in r²SCAN+rVV10 too. Last, twelve in PBEsol began from the best structure of a nearby charge, which led to a lower state at a charge of 0. That stage, with its finds carried to nearby charges, lowered the first supercell's own state by 0.15 eV at +1 and 0.30 eV at 0.", "At a charge of −4 at least one starting structure didn't settle, or moved atoms too far out for this cell, and is left out. No sure result came of the search for a distortion that traps an electron at a charge of +2, so a lower state at a charge of +1 may have been missed.", "Only its likeliest places and some random ones were calculated, so a lower one may have been missed.", "A guest that takes a host atom's site, and leaves that atom between the others, can count as this defect too, but the search often misses such forms. The values aren't compared with those of the two as separate defects, which may cost less.", "Only the nearest neighbours are listed, so longer bonds may be left out.", "Every value leaves out spin–orbit coupling.", "The host was relaxed with its symmetry kept. On a coarser k-mesh that both codes took, VASP's gap with the supercell's PAW files differs from our DFT code's in HSE06 by +0.021 eV (+5.8%), and in DD-RSH-CAM by +0.098 eV (+22.5%). The conduction-band bottom is set by our DFT code's gap, so depths below it from VASP's cells would change by as much against VASP's own.", "DD-RSH-CAM's share of exact exchange comes from the electronic permittivity in HSE06, since r²SCAN nearly closes the gap, and wasn't made self-consistent. Fitted to the screening in the random-phase approximation on r²SCAN's bands, its inverse range is 1.12 Å⁻¹.", "Spin–orbit coupling closes the host's gap in r²SCAN, or nearly does, and may invert its bands, so that gap's change may understate how far the edges move.", "The search can still miss a lower structure. In 91 settled defects of a random sample, twelve further random starting structures at each charge that they held lowered the least energy at some Fermi level by over 0.1 eV in 11, in r²SCAN's first supercell. The median of those falls was 0.4 eV (17% of the gap), and the largest 1.9 eV. Counting unstable charges too, 27 of 424 states fell by over 0.1 eV. This record's values include no such further random structures.", "At a charge of +1 and 0, the search's last stage replaced its earlier state, for a gain of under 0.5 eV. That earlier state could still be the lower in a larger supercell or a hybrid.", "To scale any error here, 0.1 eV is 28% of this crystal's gap in HSE06. The tests and other runs of ours that the methods' notes cite mostly used earlier builds of the programs."], "on r²SCAN+rVV10": ["Aligned by the mean electrostatic potential, HSE06's valence-band top lies 0.20 eV below r²SCAN+rVV10's, and its conduction-band bottom 0.05 eV above r²SCAN+rVV10's, whose gap is 0.11 eV with the supercell's settings. Spin–orbit coupling is left out, and may narrow that gap by up to a few tenths of an eV. Unless it is said below, a deep level stays put while those edges move, so its depth changes by that edge's shift.", "With r²SCAN+rVV10, VASP also relaxed the states that are stable or nearly so in a larger supercell, of 128 atoms whose images lie 18.4 Å apart, and corrected them likewise. That changed their energies by +0.14 eV at +1 and +0.20 eV at 0. In that cell they and the perfect crystal were last relaxed with four k-points in place of one, which by itself changed their energies by up to 0.08 eV. The results include those changes, while the structures are the first cell's. Any other charge takes the change of the nearest one that was repeated. Counting from the valence-band top, the first cell alone gave (+1/0) at 0.24 eV. A still larger cell might move the formation energy by up to as much again, either way.", "At a charge of +1, with one unpaired electron and 67% of the atoms' spin on one C, it has 2 Sb at 2.10 Å and 1 In at 2.14 Å, and one In atom has moved 0.9 Å away from it. At a charge of 0, it has 2 Sb at 2.17 to 2.23 Å and 2 In at 2.20 to 2.30 Å, and one In atom has moved 1.6 Å towards it.", "These numbers aren't settled, and are only for information. With the Fermi level at the valence-band top, the formation energy came out at 6.67 eV at a charge of +4.", "With the Fermi level at the valence-band top, the formation energy is 5.98 eV at a charge of +3, 6.94 eV at −2, 8.61 eV at −3 and 10.42 eV at −4. By these runs those charges are never stable, and in a larger cell the defect may not keep them.", "The chemical potentials rest on energies at 0 K in r²SCAN+rVV10, by our DFT code, of the elements, the host and any competing phases, each relaxed within its symmetry and searched for lower magnetic states in small cells. Those phases were picked from lists of known and predicted crystals by earlier calculations and learned potentials' estimates, so one may have been missed. Unmeasured cells that seem to be only the host with a little of the guest weren't counted."], "on HSE06": ["Our DFT code then relaxed the perfect cell and ten of the defect's structures in HSE06, on the same lattice but without dispersion forces. The perfect cell's atoms hardly moved. The valence-band top is the perfect cell's highest level, moved by HSE06's step from its k-point to the true top, and the gap of 0.4 eV is HSE06's by our DFT code. Spin–orbit coupling is left out, and may narrow that gap by up to a few tenths of an eV.", "At each structure's end our DFT code searched for a lower electronic state, with the net spin free. The atoms were held in that search, so it can miss a state that is lower only once they have moved. For the states that count it found none more than 0.03 eV lower.", "With r²SCAN+rVV10, VASP also relaxed the states that are stable or nearly so in a larger supercell, of 128 atoms whose images lie 18.4 Å apart, and corrected them likewise. That changed their energies by +0.14 eV at +1 and +0.20 eV at 0. In that cell they and the perfect crystal were last relaxed with four k-points in place of one, which by itself changed their energies by up to 0.08 eV. HSE06 wasn't run in that cell, and its energies at those charges are given the same changes. Any other charge takes the change of the nearest one that was repeated.", "As the Fermi level rises through the gap, the defect's charge goes from +1 to 0. (+1/0) lies 0.36 eV above the valence-band top and 0.00 eV below the conduction-band bottom. No negative state was found to be stable in the gap.", "Counting from the valence-band top, the study from r²SCAN+rVV10's energies, in the same gap, has (+1/0) at 0.30 eV.", "At a charge of +1, with one unpaired electron and 60% of the atoms' spin on one C, it has 2 Sb at 2.10 Å and 1 In at 2.13 Å, and one In atom has moved 0.9 Å away from it. At a charge of 0, it has 2 Sb at 2.17 to 2.23 Å and 2 In at 2.19 to 2.29 Å, and one In atom has moved 1.6 Å towards it.", "The defect's own relaxation in HSE06 gained 0.07 eV at +4, 0.13 eV at +3, 0.02 eV at +2, 0.01 eV at +1, 0.02 eV at 0, 0.02 eV at −1, 0.07 eV at −2, 0.08 eV at −3 and 0.05 eV at −4."], "on DD-RSH-CAM": ["Our DFT code then relaxed the perfect cell and ten of the defect's structures in DD-RSH-CAM, on the same lattice but without dispersion forces. The perfect cell's atoms hardly moved. The valence-band top is the perfect cell's highest level, moved by DD-RSH-CAM's step from its k-point to the true top, and the gap of 0.4 eV is DD-RSH-CAM's by our DFT code. Spin–orbit coupling is left out, and may narrow that gap by up to a few tenths of an eV. DD-RSH-CAM's share of exact exchange falls from 100% at short range to 7% at long range, which is the inverse of the crystal's electronic permittivity, and is half way between at 0.4 Å.", "At each structure's end our DFT code searched for a lower electronic state, with the net spin free. The atoms were held in that search, so it can miss a state that is lower only once they have moved. For the states that count it found none more than 0.03 eV lower.", "With r²SCAN+rVV10, VASP also relaxed the states that are stable or nearly so in a larger supercell, of 128 atoms whose images lie 18.4 Å apart, and corrected them likewise. That changed their energies by +0.14 eV at +1 and +0.20 eV at 0. In that cell they and the perfect crystal were last relaxed with four k-points in place of one, which by itself changed their energies by up to 0.08 eV. DD-RSH-CAM wasn't run in that cell, and its energies at those charges are given the same changes. Any other charge takes the change of the nearest one that was repeated.", "As the Fermi level rises through the gap, the defect's charge goes from +1 to 0. (+1/0) lies 0.29 eV above the valence-band top and 0.15 eV below the conduction-band bottom. No negative state was found to be stable in the gap.", "Counting from the valence-band top, the study from r²SCAN+rVV10's energies, in HSE06's gap of 0.4 eV, has (+1/0) at 0.30 eV. That puts (+1/0) 0.07 eV below HSE06's conduction-band bottom.", "At a charge of +1, with one unpaired electron and 62% of the atoms' spin on one C, it has 2 Sb at 2.10 Å and 1 In at 2.14 Å, and one In atom has moved 0.9 Å away from it. At a charge of 0, it has 2 Sb at 2.17 to 2.23 Å and 2 In at 2.19 to 2.29 Å, and one In atom has moved 1.6 Å towards it.", "The defect's own relaxation in DD-RSH-CAM gained 0.03 eV at +4, 0.05 eV at +3, 0.01 eV at +2, 0.00 eV at +1, 0.01 eV at 0, 0.01 eV at −1, 0.07 eV at −2, 0.01 eV at −3 and 0.03 eV at −4."]}, "run_times": ["HSE06 single point, with a search for lower states, in our DFT code (54 atoms): 318 s on 8 vCPUs (AMD EPYC).", "HSE06 relaxation, with a search for lower states, in our DFT code, 12 runs (54 to 55 atoms): 231 to 2,139 s each on 8 vCPUs (AMD EPYC, Intel Xeon).", "HSE06 band edges of the host in our DFT code (2 atoms): 9 s on 16 vCPUs (Intel Xeon).", "DD-RSH-CAM single point, with a search for lower states, in our DFT code (54 atoms): 512 s on 8 vCPUs (AMD EPYC).", "DD-RSH-CAM relaxation, with a search for lower states, in our DFT code, 12 runs (54 to 55 atoms): 279 to 2,536 s each on 8 vCPUs (AMD EPYC, Intel Xeon).", "DD-RSH-CAM band edges of the host in our DFT code (2 atoms): 11 s on 16 vCPUs (Intel Xeon).", "HSE06 single point of a reference in our DFT code (4 atoms): 16 s on 8 vCPUs (AMD EPYC).", "r²SCAN+rVV10 single point, with a search for lower states, in our DFT code, 3 runs (54 to 55 atoms): 49 to 85 s each on 8 vCPUs (AMD EPYC).", "r²SCAN+rVV10 single point of a reference in our DFT code (4 atoms): 4 s on 8 vCPUs (AMD EPYC)."]}